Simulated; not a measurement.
{"formula": "Zr4MnIr3", "space_group": "I4/mmm", "property": "Bader charges", "method": {"name": "r²SCAN, with Bader's analysis of the density", "program": "our DFT code", "known_error": "In our tests on over 100 crystals, our DFT code's and VASP's mean charges of an element differed by 0.01 e in the median, and by about 0.3 e at most, in perchlorates, where our DFT code's match a calculation with all the electrons."}, "notes": ["Sites are numbered by element in the order of the structure's list, and are given only where an element's atoms differ by 0.05 e or more.", "A Bader charge is not an oxidation state: in a salt it's usually smaller, and in an alloy it also counts how the atoms share the space.", "Our own script averages the atoms' charges, and gives any maximum of the density on a bond between two like atoms of a non-metal or metalloid to those atoms.", "Electrons between the atoms, as in an electride, count as an atom's unless the density has a maximum there.", "The values leave out spin–orbit coupling.", "The remaining notes are on the crystal's structure and ground state.", "r²SCAN can give a metal moments that are too large, or that the real one lacks, and can choose the wrong order."], "values": {"mean_charges_e": {"Zr": 1.57, "Mn": -0.19, "Ir": -2.03}, "charges_of_unlike_sites_e": {"Ir1": -2.36, "Ir2": -1.87}, "mean_basin_volumes_Å3": {"Zr": 13.4, "Mn": 15.6, "Ir": 25.1}}, "structure": {"cell": {"a": 4.694, "c": 13.118}, "sites": [["Zr", "8g", 0, 0.5, 0.1256], ["Mn", "2a", 0, 0, 0], ["Ir", "2b", 0, 0, 0.5], ["Ir", "4e", 0, 0, 0.2339]], "relaxed_in": "r²SCAN", "starting_structure": "a calculated one from the Alexandria database"}, "ground_state": {"method": "r²SCAN", "program": "our DFT code", "energy_above_hull_meV_per_atom": 114, "magnetic_order": "ferromagnetic"}, "run_times": {"this_property": ["Our DFT code, r²SCAN single point with Bader charges (8 atoms, 784 k-points, spin-polarised): 87 s on 4 vCPUs (Intel Xeon)."]}}